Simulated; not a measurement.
{"formula": "NbRuSi", "space_group": "Ima2", "property": "relaxed structure and formation energy", "method": {"name": "r²SCAN", "program": "dft", "known_error": "On alloys and other crystals with few anions or none in our tests, it missed measured formation enthalpies by 0.05 eV per atom and volumes by 1.5% on average. Its competing phases and elements may have used one too. Put on one zero, their energies agreed within 0.13 meV per atom in nine of ten, but about one magnetic run in fifty ended in another state."}, "notes": ["A learned potential took the relaxation's first steps, and DFT finished it. No distortion of lower symmetry was looked for, except any that an order of spins or orbitals brings, so the crystal may be unstable against one.", "The hull is built from a list of measured and predicted phases of these elements, in the same method. Most of those were relaxed by a learned potential and then loosely by DFT, which in a few left the potential's cell as it was.", "In our tests the cohesive energies of 22 transition metals missed by 0.4 eV per atom on average, and a compound carries its elements' errors in proportion.", "The states at the Fermi level are averaged over about 0.1 eV.", "A label such as Nb1 counts that element's sites, in the structure's order.", "The formation energy is relative to bcc Nb, hcp Ru and diamond Si.", "A real form can lie above another if it is made at high pressure or temperature. DFT can also misrank two forms, as r²SCAN puts rutile above anatase, and hcp Co above bcc."], "values": {"formation_energy_eV_per_atom": -0.712, "energy_above_hull_meV_per_atom": 20, "cohesive_energy_eV_per_atom": 6.51, "band_gap_eV": 0.0, "states_at_fermi_level_per_eV_per_atom": 0.63, "unenhanced_sommerfeld_coefficient_mJ_per_K2_per_mol_of_atoms": 1.49, "density_g_per_cm3": 8.4, "volume_Å3_per_atom": 14.63, "magnetic_order": "none", "dimensions_of_bonding": 3, "is_polar": true, "nearest_neighbours_Å": {"Ru–Si": 2.44, "Nb–Si": 2.57}, "neighbours": {"Nb1": "5 Si (2 at 2.65, 2 at 2.66 and 1 at 2.71 Å), 6 Ru (2 at 2.83, 2 at 2.85 and 2 at 3.13 Å) and 3 Nb (1 at 3.26, 1 at 3.30 and 1 at 3.39 Å)", "Nb2": "5 Si (1 at 2.57, 2 at 2.64 and 2 at 2.66 Å), 6 Ru (2 at 2.90, 2 at 3.05 and 2 at 3.21 Å) and 4 Nb (1 at 3.26, 2 at 3.32 and 1 at 3.39 Å) [1 more Si at 3.35 Å]", "Nb3": "5 Si (2 at 2.65, 2 at 2.70 and 1 at 2.87 Å), 6 Ru (2 at 2.76, 2 at 2.78 and 2 at 2.86 Å) and 4 Nb (1 at 3.30, 2 at 3.46 and 1 at 3.50 Å)", "Ru1": "4 Si (2 at 2.46 and 2 at 2.49 Å), 2 Ru at 2.79 Å and 6 Nb (2 at 2.83, 2 at 2.86 and 2 at 3.05 Å)", "Ru2": "4 Si at 2.44 to 2.50 Å, 6 Nb at 2.76 to 3.21 Å and 3 Ru (1 at 2.79, 1 at 2.82 and 1 at 3.13 Å)", "Si1": "6 Ru (2 at 2.44, 2 at 2.45 and 2 at 2.46 Å) and 3 Nb (1 at 2.57, 1 at 2.71 and 1 at 2.87 Å)", "Si2": "3 Ru (1 at 2.48, 1 at 2.49 and 1 at 2.50 Å) and 6 Nb at 2.64 to 2.70 Å"}, "shortest_distances_of_other_pairs_Å": {"Si–Si": 3.58}, "lowest_mixture_of_other_formulas": [{"formula": "Nb5Si3", "space_group": "I4/mcm", "share_of_atoms": 0.41, "formation_energy_eV_per_atom": -0.738, "structure_is_from": "the Materials Project"}, {"formula": "Nb2Ru5Si", "space_group": "Pbam", "share_of_atoms": 0.308, "formation_energy_eV_per_atom": -0.443, "structure_is_by_analogy": true}, {"formula": "RuSi", "space_group": "P2_13", "share_of_atoms": 0.282, "formation_energy_eV_per_atom": -0.66, "structure_is_from": "the Materials Project"}], "energy_above_that_mixture_meV_per_atom": -87}, "measured": ["The measured superconducting critical temperature is 3.1 K, by magnetic susceptibility, on a polycrystal (Shang et al., Science Advances, 2022).", "Measured: band gap 0 eV (TiFeSi type, oI36, a metal, no gap)."], "structure": {"cell": {"a": 7.241, "b": 11.189, "c": 6.501}, "sites": [["Nb", "4b", 0.25, 0.001, 0], ["Nb", "4b", 0.25, 0.2188, 0.3628], ["Nb", "4b", 0.25, 0.6964, 0.8764], ["Ru", "4a", 0, 0, 0.3342], ["Ru", "8c", 0.034, 0.624, 0.2042], ["Si", "4b", 0.25, 0.0294, 0.5853], ["Si", "8c", 0.003, 0.667, 0.5802]], "relaxed_in": "r²SCAN", "before_relaxation": {"source": "a calculated one from the Materials Project", "space_group": "Ima2", "cell": {"a": 7.281, "b": 11.247, "c": 6.551}, "sites": [["Nb", "4b", 0.25, 0.0017, 0], ["Nb", "4b", 0.25, 0.2186, 0.3633], ["Nb", "4b", 0.25, 0.6966, 0.8766], ["Ru", "4a", 0, 0, 0.3354], ["Ru", "8c", 0.0327, 0.6242, 0.2047], ["Si", "4b", 0.25, 0.0287, 0.5858], ["Si", "8c", 0.0033, 0.6666, 0.5805]]}}, "notes_on_the_results": {"notes": ["The crystal lies 20 meV per atom above another structure of this formula, one built by analogy with a form of NbFeSi, in space group Pnma. That structure has a formation energy of −0.732 eV per atom and 14.7 Å³ per atom, and is listed with 12 atoms in its primitive cell. On its own mesh of k-points, that structure's gap is zero in r²SCAN.", "The relaxed crystal is itself among the listed phases, one from the Materials Project, and the Materials Project or the COD lists a sample in its space group.", "No lower state came from starting with parallel or opposed spins. The first, coarse run had moments, which died in the relaxation."]}, "run_times": {"relaxation_and_ground_state": ["r²SCAN single point, 2 runs (18 atoms): 13 s (128 k-points, light settings) and 40 s (32 k-points, spin-polarised) on 4 vCPUs (AMD EPYC).", "r²SCAN single point, 9 runs: from 10 s (18 atoms, 128 k-points, spin-polarised, light settings) to 2.3 min (36 atoms, 64 k-points, spin-polarised, light settings) on 16 vCPUs (AMD EPYC), summing to 5.7 min.", "r²SCAN relaxation, 2 runs (18 atoms, 144 k-points, spin-polarised, 6 steps): 48 to 53 s each on 16 vCPUs (AMD EPYC).", "r²SCAN single point with band energies (18 atoms, 180 k-points, bands at 152 k-points): 77 s on 16 vCPUs (Intel Xeon).", "Together these used 2.4 vCPU-hours."]}}